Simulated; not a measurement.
{"formula": "AgScO2", "space_group": "R-3m", "property": "Seebeck coefficient against doping and temperature", "of": {"carriers": "electrons"}, "method": {"name": "Boltzmann equation at a constant relaxation time, on r²SCAN's bands with spin–orbit coupling", "program": "The DFT code and BoltzTraP2 26.3.1"}, "notes": ["BoltzTraP2 interpolated the bands from 543 k-points that symmetry leaves distinct, and misses further points near the edges by about 1 meV.", "Each mass is that of one parabolic band with as many electrons and the same conductivity or Seebeck coefficient.", "The values without an axis are for grains of all orientations side by side.", "While one sign of carrier conducts, the coefficient depends on how the relaxation time changes with energy, and not on its length. The second set of values has scattering in proportion to the density of states, which in doped crystals missed measurements by more, nearly always falling short, and sometimes had the wrong sign.", "Doping only moves the Fermi level in the static crystal's bands, which is crude at 10²¹ per cm³. Phonon drag and polarons are left out, and whether the crystal can be so doped or so heated isn't calculated.", "The remaining notes are on the crystal's structure and ground state.", "r²SCAN puts Cu's and Ag's filled d levels too high, so such a compound's gap is typically 0.8 to 1.5 eV too narrow, and can close."], "caution": "Some of these results are doubtful; see the notes after them.", "values": {"net_doping_per_cm3": [1e+18, 1e+19, 1e+20, 1e+21], "seebeck_coefficient_microvolt_per_K": {"300 K": [-463, -268, -103, -27], "600 K": [-556, -359, -175, -66], "900 K": [-618, -420, -231, -109]}, "seebeck_coefficient_with_scattering_by_density_of_states_microvolt_per_K": {"300 K": [-409, -219, -68, -2], "600 K": [-500, -304, -124, -3], "900 K": [-552, -354, -166, -16]}, "seebeck_coefficient_by_axis_microvolt_per_K": {"a": {"300 K": [-461, -267, -102, -30], "600 K": [-554, -358, -174, -83], "900 K": [-624, -427, -240, -142]}, "c": {"300 K": [-463, -269, -104, -26], "600 K": [-556, -360, -175, -57], "900 K": [-615, -417, -227, -92]}}, "conductivity_over_relaxation_time_1e18_per_ohm_m_s": {"300 K": [0.045, 0.44, 4.2, 31], "600 K": [0.042, 0.42, 4.0, 30], "900 K": [0.038, 0.38, 3.7, 29]}, "conductivity_over_relaxation_time_by_axis_1e18_per_ohm_m_s": {"a": {"300 K": [0.021, 0.21, 2.0, 14], "600 K": [0.019, 0.19, 1.9, 14], "900 K": [0.018, 0.18, 1.7, 15]}, "c": {"300 K": [0.092, 0.92, 8.8, 65], "600 K": [0.087, 0.86, 8.3, 62], "900 K": [0.08, 0.79, 7.7, 56]}}, "fermi_level_above_the_conduction_band_bottom_eV": {"300 K": [-0.07, -0.01, 0.09, 0.38], "600 K": [-0.21, -0.08, 0.06, 0.36], "900 K": [-0.36, -0.18, 0.02, 0.33]}, "conductivity_mass_in_electron_masses": {"300 K": [0.63, 0.63, 0.66, 0.9], "600 K": [0.67, 0.68, 0.7, 0.93], "900 K": [0.73, 0.73, 0.76, 0.99]}, "seebeck_mass_in_electron_masses": {"300 K": [0.79, 0.79, 0.81, 0.9], "600 K": [0.81, 0.81, 0.83, 1.1], "900 K": [0.87, 0.87, 0.9, 1.3]}, "highest_power_factor_over_relaxation_time_1e10_W_per_m_K2_s": {"300 K": 4.7, "600 K": 13, "900 K": 34}, "doping_at_that_power_factor_per_cm3": {"300 K": 6e+19, "600 K": 1e+21, "900 K": 1e+21}, "seebeck_coefficient_at_that_power_factor_microvolt_per_K": {"300 K": -131, "600 K": -66, "900 K": -109}, "with_a_coefficient_of_at_least_100_microvolt_per_K": {"highest_power_factor_over_relaxation_time_1e10_W_per_m_K2_s": {"600 K": 13}, "doping_at_that_power_factor_per_cm3": {"600 K": 2e+20}, "seebeck_coefficient_at_that_power_factor_microvolt_per_K": {"600 K": -136}}, "gap_of_these_bands_eV": 2.5}, "structure": {"cell": {"a": 3.204, "c": 18.604}, "sites": [["Ag", "3a", 0, 0, 0], ["Sc", "3b", 0, 0, 0.5], ["O", "6c", 0, 0, 0.1116]], "relaxed_in": "r²SCAN", "starting_structure": "a calculated one from the Materials Project"}, "ground_state": {"method": "r²SCAN", "program": "dft", "energy_above_hull_meV_per_atom": 0, "magnetic_order": "none"}, "notes_on_the_results": {"notes": ["The bands have a gap of 2.50 eV, against a gap of 2.52 eV without spin–orbit coupling.", "Within 0.3 eV of their bottom, the conduction bands have minima at Γ (one valley).", "The highest power factor is sought among the dopings of 10¹⁷ to 10²¹ per cm³ that give the coefficient the carriers' own sign, and leave the Fermi level within 0.5 eV of the gap. At 600 and 900 K it is still rising at one of those limits. At 600 K its coefficient is under 100 μV/K in size, so the carriers' own conduction of heat would leave a poor thermoelectric."], "on_the_method": {"known_error": "In our only tests with gaps over 1 eV in r²SCAN, on three oxides and TiCoSb, whose gaps reach 2.2 eV, it fell short of all 14 measured coefficients, typically by a third."}}, "run_times": {"this_property": ["r²SCAN+SOC single point with band energies (4 atoms, 196 k-points, bands at 80 k-points): 10 s on 4 vCPUs (AMD EPYC).", "r²SCAN+SOC single point with band energies, 2 runs (4 atoms, 196 k-points): 9 s (bands at 259 k-points) and 12 s (bands at 244 k-points) on 16 vCPUs (AMD EPYC).", "BoltzTraP2, band interpolation and Boltzmann transport (4 atoms, 3 bands, 543 irreducible k-points): 10 s on 4 vCPUs (AMD EPYC).", "BoltzTraP2, band interpolation and search for valleys (4 atoms, 3 bands, 543 irreducible k-points): 7 s on 4 vCPUs (AMD EPYC).", "Together these used 7.4 vCPU-minutes."]}}